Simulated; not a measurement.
{"formula": "CsCrV2O7", "space_group": "P2/c", "property": "band gap and magnetic moments under pressure", "method": {"name": "r²SCAN+U (U = 1 eV on Cr and 1 eV on V), from cells of slightly less and more volume with the shape and atoms relaxed, at 0 K", "program": "dft", "known_error": "In our tests of r²SCAN on nine mostly stiff crystals without moments, the gap's dE/d ln V was on average 1.0 eV from the measured one and its dE/dP 7 meV per GPa, though a soft crystal's error per GPa can be many times that, and those tests say nothing of a magnet's slopes."}, "notes": ["The remaining notes are on the crystal's structure and ground state.", "In our tests on oxides, the gap in r²SCAN with a U missed measured ones by 0.5 eV on average, and was about as often too wide as too narrow.", "r²SCAN+U can choose the wrong magnetic order, or give one to a crystal that really has none."], "caution": "Some of these results are doubtful; see the notes after them.", "structure": {"cell": {"a": 8.85, "b": 4.892, "c": 6.888, "beta": 100.51}, "sites": [["Cs", "2e", 0, 0.3826, 0.25], ["Cr", "2b", 0.5, 0.5, 0], ["V", "4g", 0.3402, 0.0044, 0.1257], ["O", "2f", 0.5, 0.7145, 0.25], ["O", "4g", 0.172, 0.1192, 0.6258], ["O", "4g", 0.3083, 0.3208, 0.0244], ["O", "4g", 0.3951, 0.1588, 0.3897]], "relaxed_in": "r²SCAN+U (U = 1 eV on Cr and 1 eV on V)", "starting_structure": "a calculated one from the Materials Project"}, "values": {"gap_slope_with_pressure_meV_per_GPa": null, "gap_slope_with_log_volume_eV": null, "least_direct_gap_slope_with_log_volume_eV": 0.95, "log_moment_slope_with_log_volume": 0.08, "hydrostatic_bulk_modulus_GPa": 57.6}, "ground_state": {"method": "r²SCAN+U", "program": "dft", "energy_above_hull_meV_per_atom": 14, "band_gap_eV": 1.88, "magnetic_order": "ferromagnetic", "kind_of_order_is_decided_in_this_method": false}, "notes_on_the_results": {"notes": ["With 2% less and more volume (steps of 0.02 in ln V), and the shape and atoms relaxed, in the same magnetic order, the pressure changes by +1.22 and −1.08 GPa, which is a bulk modulus of 57.6 GPa. Each 1% of volume changes a by 0.76%, b by 0.10% and c by 0.12%, and the angles too.", "The r²SCAN+U gap changes by −14 meV when squeezed and by +4 meV when stretched. Those make no single slope, as the bottom of the conduction bands moves to another k-point when squeezed. The squeezed side alone gives a dE/d ln V of 0.71 eV and the stretched side 0.19, and neither counts as a result.", "The least direct gap changes by −20 meV when squeezed and by +18 meV when stretched, so its dE/d ln V is 0.95 eV and its dE/dP is −16.6 meV per GPa.", "The integral of the spin density's size, which is 0.30 μB per atom, changes by −0.15% when squeezed and by +0.16% when stretched, so d ln m/d ln V is 0.08. The net moment doesn't change.", "A slope of under 1 eV in the volume is within the method's error, so even its sign is unsure.", "The remaining notes are on the crystal's structure and ground state.", "The magnetic order is undecided, since the lowest states are too close to rank with confidence."]}, "run_times": {"this_property": ["r²SCAN+U relaxation in a fixed cell, 7 runs (22 atoms, 144 k-points, spin-polarised): from 29 s (2 steps) to 88 s (6 steps) on 16 vCPUs (AMD EPYC), summing to 6.3 min.", "r²SCAN+U single point with band energies, 3 runs (22 atoms, 144 k-points, spin-polarised): from 24 s (bands at 51 k-points) to 36 s (bands at 45 k-points) on 16 vCPUs (AMD EPYC), summing to 85 s.", "Together these used 2.1 vCPU-hours."]}}